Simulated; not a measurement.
{"formula": "Al2Ge2O7", "space_group": "P2_1/c", "property": "spin–orbit splittings at the band edges", "method": {"name": "r²SCAN with spin–orbit coupling", "program": "dft", "known_error": "In our tests on 11 semiconductors with no atom heavier than tellurium, r²SCAN's split-off energies were typically 5% under the measured ones (in Carrier and Wei, arXiv:cond-mat/0403409), while its gaps are usually too narrow, and its spin splittings have had only one test against measurement (Sakano et al., arXiv:1205.3005)."}, "notes": ["The bands, and so the gap, were made self-consistent with spin–orbit coupling, with no atom moved.", "The crystal has an inversion, which with time reversal keeps every level twofold, so no band's spins are split.", "The remaining notes are on the crystal's structure and ground state.", "The gap in r²SCAN is typically 20 to 30% too narrow, by our tests."], "structure": {"cell": {"a": 4.972, "b": 9.604, "c": 5.405, "beta": 104.47}, "sites": [["Al", "4e", 0.335, 0.1912, 0.6622], ["Ge", "4e", 0.1613, 0.6017, 0.3199], ["O", "2a", 0, 0, 0], ["O", "4e", 0.1016, 0.2194, 0.3303], ["O", "4e", 0.3067, 0.0092, 0.6436], ["O", "4e", 0.4306, 0.7113, 0.4969]], "relaxed_in": "r²SCAN", "starting_structure": "a calculated one from the Alexandria database"}, "values": {"r²SCAN_gap_without_the_coupling_eV": 4.28, "r²SCAN_gap_with_the_coupling_eV": 4.28, "valence_top_at": "Γ", "conduction_bottom_at": "Γ", "valence_spin_splitting_meV": 0, "valence_spin_splitting_coefficient_α_eV_Å": 0, "conduction_spin_splitting_meV": 0, "conduction_spin_splitting_coefficient_α_eV_Å": 0}, "ground_state": {"method": "r²SCAN", "program": "dft", "energy_above_hull_meV_per_atom": 73, "magnetic_order": "none"}, "notes_on_the_results": {"notes": ["Without the coupling, neither edge is a threefold level that lies clear of the other bands, so no split-off energy is given.", "The remaining notes are on the crystal's structure and ground state.", "Another structure of this formula, a measured one (COD 1001676) in space group C2/c, lies 45 meV per atom below the crystal."]}, "run_times": {"this_property": ["r²SCAN+SOC single point with band energies (22 atoms, 40 k-points, with a search for the band edges over many further k-points): 10 s on 16 vCPUs (AMD EPYC)."]}}